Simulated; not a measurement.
{"material": "amorphous SiO₂/largely crystalline HfO₂ with an oxide layer of 50% Ba and 50% Rb", "family": "dipole layers between amorphous silica and largely crystalline hafnia", "design": {"dopant": "Ba", "codopant": "Rb", "share": 50}, "added_cations_1e14_per_cm2": {"Ba": 3.63, "Rb": 3.63}, "method": "Learned potentials made this structure. NEP89 quenched the two films, and PET-MAD relaxed them, and then, with every mass set to 25 u, melted the middle of the stack at 5000 K, held it at 3200 K for 4.5 ps, cooled it to 1400 K in 9 ps and then to 100 K, and relaxed it. r²SCAN at 500 eV (PAW, Γ point, dipole correction) then relaxed it for up to 12 steps, towards 0.12 eV/Å. Atoms tagged 0 stayed where the potentials put them, and those tagged 2 moved as one body. The undoped stacks' and crystalline oxides' values were calculated beforehand in the DFT code, with the same PAW files. A threshold shift is the vacuum step of a blank, which is the same stack with a layer of HfO₂, less this stack's.", "check_against_measurements": "This method missed its check: for six elements, differences between mean shifts were 0.32 V off, where 0.25 was allowed and predicting no change gives 0.44. That supports a large change's direction, and not its size. The other quantities are unchecked. No measured shift was compared for Ba. No measured shift was compared for Rb.", "limits": "There is no silicon channel, gate metal or fixed charge, and the layer was put at the interface by hand. The potentials have no explicit long-range electrostatics. PET-MAD's energies favour large dipoles more than r²SCAN's do, so it probably exaggerates differences between layers. The slab's free faces can set its gap. The melt's height is fixed by an assumed volume for each oxide, which the added thickness mostly repeats.", "note": "This is one small glass. Its step scatters from glass to glass by 0.6 to 1.2 V, depending on the layer, so only the mean of many is a prediction. A state's shares are as the DFT code divides it among the atoms, and another division would give other shares.", "zero_of_the_shifts": "The blank only adds HfO₂ to HfO₂, which should shift nothing, yet its vacuum step lies 0.26 ± 0.05 V from that of the stack with no layer, for an unknown cause. So the zero of these shifts is unsure by about that much, and those from the blank were mostly more negative than the measured ones.", "threshold_shift_of_all_cells_V": {"mean": -1.64, "standard_error": 0.106, "cells": 126, "mean_from_the_stack_with_no_layer": -1.378}, "r2SCAN": {"vacuum_step_hafnia_less_silica_eV": 0.594, "slab_gap_eV": 3.27, "highest_filled_state_shares": {"O": 0.93, "Si": 0.0, "Hf": 0.04, "Ba": 0.02, "Rb": 0.0}, "lowest_empty_state_shares": {"O": 0.61, "Si": 0.18, "Hf": 0.0, "Ba": 0.06, "Rb": 0.14}, "threshold_shift_V": -2.296, "largest_force_left_eV_per_angstrom": 0.053, "dopants": {"Ba": {"effective_coordination_number": 4.62, "oxygen_bond_angstrom": 2.632, "share_of_its_oxygens_on_Si": 0.5, "share_of_its_oxygens_on_Hf": 0.62}, "Rb": {"effective_coordination_number": 4.3, "oxygen_bond_angstrom": 2.923, "share_of_its_oxygens_on_Si": 0.88, "share_of_its_oxygens_on_Hf": 0.24}}, "Si_O_Si_bridges": 44, "oxygens_on_one_Si": 8, "O_O_bonds": 0}, "structure_from_the_learned_potentials": {"cell_angstrom": [10.5, 10.5, 30.0], "elements": "O O O O O Si Si Si Si O Si Si O O O O O O O O Si Si O O Si Si O O O O Si O O Si Si O O Si O O Si Si Si Si O Si O O O O O O Si Si O O O Si O O O O O Si O O O O O Si O O Hf O Hf Hf Hf Hf O O O O O O O O O O O Hf O O O O O O O O O O O O O O Hf Hf Hf O O O O O Hf Hf Hf O O O O O Hf Hf Hf Hf Hf Hf O Hf O Hf Hf O O O O O Hf Hf O O Hf O O O Ba Ba Ba Rb Rb O O Ba O Rb O O Rb O", "tags": "01101001111001001110010101100011110000111111101110000111000000000011100122111121112121122122212112121221121221212121121212212222112211112122211211111111111111", "positions_angstrom": [[1.5, 6.109, 8.83], [10.435, 3.333, 17.116], [1.524, 9.702, 11.868], [9.453, 1.032, 5.504], [9.223, 6.437, 12.764], [4.208, 8.184, 6.509], [9.647, 2.476, 6.298], [0.802, 10.121, 13.275], [2.026, 9.823, 10.36], [3.569, 9.271, 10.436], [7.379, 4.663, 9.812], [3.072, 6.487, 8.697], [7.533, 4.379, 8.2], [6.038, 2.803, 12.38], [8.498, 3.562, 5.885], [2.8, 2.696, 7.823], [2.091, 0.957, 10.043], [1.936, 3.58, 14.167], [8.339, 8.634, 11.321], [9.347, 2.106, 7.862], [7.524, 4.675, 6.613], [4.992, 1.567, 16.108], [7.769, 8.031, 7.942], [5.851, 4.956, 10.116], [6.704, 9.218, 7.972], [0.49, 7.377, 9.065], [1.091, 8.998, 14.33], [3.265, 4.152, 5.738], [8.193, 6.123, 6.229], [9.105, 8.671, 5.702], [4.627, 2.24, 11.803], [5.079, 0.716, 11.309], [9.332, 0.301, 9.994], [7.591, 2.45, 12.035], [9.963, 10.041, 6.015], [0.976, 9.902, 5.496], [5.645, 8.907, 6.787], [2.952, 1.328, 8.687], [7.625, 0.804, 11.783], [3.986, 3.412, 10.855], [8.93, 7.051, 11.334], [2.527, 2.098, 14.137], [8.789, 10.217, 11.429], [4.507, 5.049, 11.015], [10.35, 7.101, 10.516], [2.338, 2.895, 6.266], [3.539, 1.846, 12.894], [3.581, 6.217, 10.237], [8.14, 6.0, 10.341], [3.351, 7.867, 7.862], [0.69, 3.065, 6.134], [9.98, 10.101, 7.637], [4.397, 5.188, 6.377], [4.845, 10.201, 10.072], [5.989, 9.242, 9.47], [4.56, 5.481, 12.52], [5.934, 4.643, 6.174], [2.359, 10.478, 6.111], [3.961, 5.355, 7.945], [3.424, 9.337, 5.689], [2.252, 0.192, 7.743], [2.692, 1.472, 5.516], [4.458, 0.77, 8.951], [8.807, 7.499, 6.835], [10.143, 7.243, 7.699], [4.354, 6.725, 5.762], [1.239, 8.802, 9.37], [7.942, 3.336, 10.648], [8.613, 2.865, 13.179], [9.003, 0.622, 8.419], [7.481, 0.161, 7.989], [1.237, 1.105, 13.824], [3.93, 5.003, 24.076], [5.08, 3.252, 24.5], [7.906, 8.594, 20.265], [5.294, 3.233, 18.972], [0.528, 6.779, 18.863], [0.195, 10.146, 19.01], [10.329, 3.261, 24.504], [1.002, 6.8, 16.972], [6.649, 8.511, 18.732], [1.481, 3.294, 20.867], [2.637, 3.259, 24.451], [9.056, 2.99, 19.984], [5.4, 5.003, 22.687], [1.16, 1.51, 19.0], [1.532, 6.783, 20.78], [5.399, 8.505, 22.684], [10.326, 10.26, 24.499], [5.281, 10.312, 18.945], [7.884, 10.259, 24.45], [7.926, 8.508, 22.492], [5.4, 1.506, 22.682], [4.961, 0.11, 16.886], [2.635, 10.256, 24.447], [6.682, 1.497, 18.76], [1.626, 4.943, 18.866], [2.679, 1.511, 22.492], [10.135, 10.325, 17.181], [2.677, 8.51, 22.487], [3.994, 10.273, 20.576], [5.077, 10.255, 24.497], [5.074, 6.753, 24.499], [7.161, 6.754, 20.816], [5.233, 6.772, 18.53], [1.265, 10.261, 22.974], [2.727, 1.517, 20.382], [7.928, 5.007, 22.495], [10.325, 6.758, 24.5], [4.59, 6.761, 16.717], [7.883, 6.762, 24.45], [6.637, 10.231, 20.801], [6.518, 3.255, 22.975], [7.817, 1.49, 20.393], [1.268, 3.262, 22.976], [1.484, 10.236, 20.878], [9.613, 5.365, 19.338], [7.929, 1.511, 22.494], [9.095, 10.467, 20.179], [7.887, 3.259, 24.451], [2.962, 5.013, 20.394], [3.927, 8.504, 24.073], [9.178, 8.508, 24.078], [7.918, 4.911, 20.267], [6.514, 6.755, 22.975], [9.181, 5.008, 24.079], [2.633, 6.76, 24.443], [3.933, 1.505, 24.075], [4.1, 6.775, 20.373], [0.252, 3.423, 19.003], [6.516, 10.256, 22.974], [0.149, 8.51, 22.688], [3.998, 3.268, 20.599], [6.661, 3.267, 20.813], [1.593, 8.651, 18.841], [6.66, 5.018, 18.744], [9.181, 1.51, 24.079], [2.938, 8.54, 20.385], [0.151, 1.514, 22.688], [2.678, 5.005, 22.49], [1.263, 6.759, 22.971], [9.747, 10.31, 12.746], [4.146, 8.619, 18.667], [0.149, 5.009, 22.686], [8.983, 1.71, 15.947], [2.628, 4.752, 16.506], [0.054, 4.154, 12.46], [9.409, 7.926, 15.681], [2.322, 7.074, 12.672], [6.225, 1.553, 15.086], [3.41, 1.61, 15.418], [2.712, 8.875, 16.492], [4.063, 1.53, 18.86], [6.091, 4.659, 14.668], [5.043, 2.995, 16.921], [4.159, 4.917, 18.677], [5.907, 9.817, 13.71], [9.552, 8.157, 19.217]]}, "structure_after_r2SCAN": {"cell_angstrom": [10.5, 10.5, 30.0], "elements": "O O O O O Si Si Si Si O Si Si O O O O O O O O Si Si O O Si Si O O O O Si O O Si Si O O Si O O Si Si Si Si O Si O O O O O O Si Si O O O Si O O O O O Si O O O O O Si O O Hf O Hf Hf Hf Hf O O O O O O O O O O O Hf O O O O O O O O O O O O O O Hf Hf Hf O O O O O Hf Hf Hf O O O O O Hf Hf Hf Hf Hf Hf O Hf O Hf Hf O O O O O Hf Hf O O Hf O O O Ba Ba Ba Rb Rb O O Ba O Rb O O Rb O", "tags": "01101001111001001110010101100011110000111111101110000111000000000011100122111121112121122122212112121221121221212121121212212222112211112122211211111111111111", "positions_angstrom": [[1.5, 6.109, 8.83], [9.36, 3.524, 17.204], [1.413, 9.691, 11.82], [9.453, 1.032, 5.504], [8.988, 6.53, 12.706], [4.208, 8.184, 6.509], [9.647, 2.476, 6.298], [0.595, 10.207, 13.144], [1.959, 9.808, 10.332], [3.491, 9.228, 10.368], [7.279, 4.64, 9.803], [3.072, 6.487, 8.697], [7.533, 4.379, 8.2], [5.878, 2.763, 12.342], [8.498, 3.562, 5.885], [2.8, 2.696, 7.823], [2.058, 0.941, 10.013], [1.603, 3.733, 14.082], [8.216, 8.645, 11.101], [9.347, 2.106, 7.862], [7.524, 4.675, 6.613], [4.154, 1.713, 16.338], [7.769, 8.031, 7.942], [5.729, 4.818, 10.06], [6.704, 9.218, 7.972], [0.456, 7.341, 9.084], [0.886, 9.151, 14.266], [3.265, 4.152, 5.738], [8.193, 6.123, 6.229], [9.105, 8.671, 5.702], [4.438, 2.228, 11.837], [4.811, 0.664, 11.389], [9.321, 0.352, 9.983], [7.415, 2.398, 11.997], [9.963, 10.041, 6.015], [0.976, 9.902, 5.496], [5.645, 8.907, 6.787], [2.952, 1.328, 8.687], [7.431, 0.789, 11.596], [3.824, 3.363, 10.821], [8.775, 7.081, 11.243], [2.153, 2.234, 14.046], [8.619, 10.215, 11.327], [4.41, 4.975, 10.994], [10.236, 7.011, 10.479], [2.338, 2.895, 6.266], [3.398, 1.994, 13.015], [3.556, 6.208, 10.235], [7.961, 6.025, 10.284], [3.351, 7.867, 7.862], [0.69, 3.065, 6.134], [9.98, 10.101, 7.637], [4.397, 5.188, 6.377], [4.774, 10.183, 10.091], [5.941, 9.255, 9.452], [4.47, 5.387, 12.501], [5.934, 4.643, 6.174], [2.359, 10.478, 6.111], [3.961, 5.355, 7.945], [3.424, 9.337, 5.689], [2.252, 0.192, 7.743], [2.692, 1.472, 5.516], [4.458, 0.77, 8.951], [8.807, 7.499, 6.835], [10.143, 7.243, 7.699], [4.354, 6.725, 5.762], [1.159, 8.78, 9.365], [7.862, 3.356, 10.679], [8.38, 2.723, 13.208], [9.003, 0.622, 8.419], [7.481, 0.161, 7.989], [0.945, 1.267, 13.47], [2.722, 5.206, 24.197], [3.872, 3.455, 24.621], [6.762, 8.797, 20.39], [4.126, 3.417, 19.153], [-0.628, 6.964, 18.945], [-0.936, 10.296, 19.095], [9.122, 3.465, 24.625], [-0.113, 6.974, 17.056], [5.519, 8.698, 18.876], [0.271, 3.501, 20.972], [1.43, 3.463, 24.572], [7.874, 3.216, 20.091], [4.192, 5.206, 22.808], [-0.037, 1.703, 19.119], [0.349, 6.966, 20.887], [4.191, 8.708, 22.805], [9.118, 10.464, 24.62], [4.153, 10.506, 19.17], [6.676, 10.462, 24.571], [6.718, 8.712, 22.614], [4.193, 1.709, 22.802], [4.047, 0.26, 17.085], [1.427, 10.46, 24.568], [5.491, 1.721, 18.945], [0.47, 5.134, 18.966], [1.471, 1.715, 22.613], [9.254, 10.398, 17.181], [1.469, 8.713, 22.608], [2.801, 10.482, 20.75], [3.869, 10.458, 24.618], [3.866, 6.956, 24.62], [5.973, 6.958, 20.916], [4.11, 6.96, 18.713], [0.057, 10.464, 23.095], [1.526, 1.704, 20.501], [6.72, 5.21, 22.616], [9.118, 6.961, 24.621], [3.495, 6.97, 16.88], [6.675, 6.965, 24.571], [5.476, 10.431, 20.93], [5.31, 3.459, 23.096], [6.667, 1.714, 20.53], [0.06, 3.465, 23.097], [0.269, 10.419, 20.975], [8.446, 5.564, 19.424], [6.722, 1.714, 22.614], [7.882, 10.705, 20.116], [6.679, 3.462, 24.572], [1.771, 5.209, 20.528], [2.719, 8.708, 24.194], [7.97, 8.711, 24.199], [6.754, 5.123, 20.386], [5.306, 6.958, 23.096], [7.973, 5.211, 24.2], [1.425, 6.963, 24.564], [2.725, 1.708, 24.196], [2.929, 6.953, 20.526], [-0.918, 3.634, 19.12], [5.308, 10.46, 23.095], [-1.059, 8.713, 22.809], [2.797, 3.445, 20.734], [5.471, 3.495, 20.93], [0.472, 8.81, 18.962], [5.511, 5.219, 18.859], [7.973, 1.714, 24.2], [1.767, 8.72, 20.534], [-1.057, 1.717, 22.809], [1.47, 5.208, 22.611], [0.055, 6.962, 23.092], [9.536, 10.254, 12.648], [3.033, 8.812, 18.868], [-1.059, 5.212, 22.807], [8.132, 1.803, 15.974], [1.566, 4.941, 16.66], [-0.314, 4.203, 12.466], [8.837, 8.148, 15.261], [2.304, 7.037, 12.813], [5.472, 1.73, 15.411], [2.713, 1.601, 15.418], [1.69, 9.132, 16.72], [2.873, 1.701, 18.975], [5.359, 4.626, 15.0], [3.99, 3.162, 17.069], [3.005, 5.107, 18.822], [4.711, 9.96, 14.213], [8.441, 8.362, 19.398]]}, "run_times": ["melt and quench of 2 cells with the learned potential PET-MAD, 64 runs (158 atoms): 2,030 to 7,822 s each on 4 vCPUs (AMD EPYC, Intel Xeon).", "r²SCAN relaxation, 126 runs (158 atoms): 132 to 1,208 s each on 16 vCPUs (AMD EPYC, Intel Xeon).", "HSE06 single point, 4 runs (158 atoms): 403 to 913 s each on 16 vCPUs (AMD EPYC, Intel Xeon)."]}